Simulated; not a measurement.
{"formula": "Bi6PuO12", "space_group": "P-1", "property": "orbital make-up of the electronic states", "method": {"name": "r²SCAN+U (U = 1 eV on Pu), with Löwdin's projections of the states", "program": "dft", "known_error": "We haven't tested it with a U on an f shell, and without a U another choice of orbitals often changes a share by 10 to 60% of itself, and typically moves a centre by 0.1 eV, or by 0.3 for an early metal's d and 0.7 for a metal's p."}, "notes": ["The DFT code projects the states on free atoms' orbitals, made orthogonal by Löwdin's method, and our own script averages over energy, so counts and shares are approximate.", "A shell's centre is the mean energy of the middle 80% of its filled states, over all its element's atoms, and its marks are the means around their 10% and 90% points. Its count includes its share of the bonds, so a formally empty shell has one too.", "What a shell has below the lowest energy that is counted, as in the 2s bands of N, O and F, is left out, so its count can be short.", "Energies are from the valence-band top, and states are counted down to −12 eV, or −17 for Bi 6s. A shell may have gaps between its marks, so its centre is a mean and needn't be a level. Weight in a distant band can pull a mark far out, and the centre too.", "The U lowers the filled states of the shell that it acts on and raises the empty ones, so these figures depend on its size.", "In reality the 5f states of Pu are much changed by spin–orbit coupling and by correlation, which are left out, so their figures are only a rough guide.", "The shares of the highest filled and the lowest empty state are means over any states that are degenerate with them. Those within 0.3 eV can differ, since a flatter band nearby can outweigh that state.", "The rest of the states lies in shells that aren't named, such as most elements' outer s, or in no orbital, as between the atoms. Most metals' empty p shells aren't projected on, so their neighbours' counts and shares take in part of that weight.", "The d shell of Pu is wide enough to take in part of the neighbours' states, so its weight in the filled states can be too high.", "These states are calculated without spin–orbit coupling, which would split Bi 6p.", "The remaining notes are on the crystal's structure and ground state.", "r²SCAN+U can choose the wrong magnetic order, or give one to a crystal that really has none."], "caution": "The crystal's structure or ground state is in some doubt; see the notes after the results.", "values": {"filled_shells": {"Bi 6s": {"electrons_per_atom": 1.7, "centre_eV": -8.15, "lower_mark_eV": -10.1, "upper_mark_eV": -0.9}, "Bi 6p": {"electrons_per_atom": 1.3, "centre_eV": -3.53, "lower_mark_eV": -4.9, "upper_mark_eV": -1.1}, "Pu 6d": {"electrons_per_atom": 1.6, "centre_eV": -3.81, "lower_mark_eV": -6.3, "upper_mark_eV": -1.8}, "Pu 5f": {"electrons_per_atom": 4.7, "centre_eV": -1.91, "lower_mark_eV": -3.6, "upper_mark_eV": -0.4}, "O 2p": {"electrons_per_atom": 4.9, "centre_eV": -2.56, "lower_mark_eV": -5.2, "upper_mark_eV": -0.8}}, "shares_within_0.3_eV_of_the_valence_band_top_percent": {"O 2p": 56, "Pu 5f": 26, "Bi 6s": 9, "Bi 6p": 7, "the rest": 3}, "shares_within_0.3_eV_of_the_conduction_band_bottom_percent": {"Pu 5f": 78, "O 2p": 17, "Bi 6p": 2, "the rest": 2}, "shares_of_the_highest_filled_state_percent": {"O 2p": 58, "Pu 5f": 20, "Bi 6s": 10, "Bi 6p": 9, "the rest": 2}, "shares_of_the_lowest_empty_state_percent": {"Pu 5f": 80, "O 2p": 12, "Bi 6p": 5, "the rest": 3}, "other_spins_edge_below_the_valence_band_top_eV": 0.14, "other_spins_edge_above_the_conduction_band_bottom_eV": 0.74, "top_and_bottom_have_opposite_spins": false}, "structure": {"cell": {"a": 6.798, "b": 6.839, "c": 6.986, "alpha": 96.99, "beta": 102.07, "gamma": 100.82}, "sites": [["Bi", "2i", 0.1698, 0.5969, 0.3173], ["Bi", "2i", 0.2871, 0.1406, 0.5823], ["Bi", "2i", 0.4189, 0.6932, 0.856], ["Pu", "1a", 0, 0, 0], ["O", "2i", 0.0128, 0.7297, 0.932], ["O", "2i", 0.0898, 0.9549, 0.313], ["O", "2i", 0.1626, 0.396, 0.5321], ["O", "2i", 0.316, 0.0877, 0.9878], ["O", "2i", 0.4239, 0.5497, 0.1722], ["O", "2i", 0.4444, 0.7794, 0.5544]], "relaxed_in": "r²SCAN+U (U = 1 eV on Pu)", "starting_structure": "a calculated one from the Alexandria database"}, "ground_state": {"method": "r²SCAN+U", "program": "dft", "energy_above_hull_meV_per_atom": 26, "magnetic_order": "ferromagnetic"}, "notes_on_the_results": {"notes": ["The remaining notes are on the crystal's structure and ground state.", "The crystal's relaxation began in space group R-3 with 19 atoms in the primitive cell, and didn't keep that symmetry.", "The ground state's moments on plutonium are the spins alone, without the orbital moments that spin–orbit coupling brings. The real moments on plutonium, and their order, may be quite different, or they may vanish.", "The electrons with a U may settle in several states, and this is the lowest that a search found in this cell. An order of f orbitals can distort a crystal far more here than it really does."]}, "run_times": {"this_property": ["r²SCAN+U single point with density of states (19 atoms, 4×4×4 k-mesh, 9×9×9 k-mesh for the density of states, spin-polarised): 7.2 min on 16 vCPUs (Intel Xeon)."]}}